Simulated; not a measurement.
{"formula": "C20H8S2", "space_group": "P2_1/c", "property": "refractive index and optical absorption", "method": {"name": "r²SCAN+rVV10 by independent particles, moved to HSE06's gap, without excitons, local fields, phonons or spin–orbit coupling", "program": "dft", "known_error": "In our tests on three crystals of molecules or rare-gas atoms the refractive index was 6 to 9% too high, partly because their relaxed cells are denser than the measured ones."}, "notes": ["Local fields, which are strong in a molecule or a molecular ion, would lower the index most along its bonds, and can halve the birefringence.", "The onsets rest on HSE06's gap, which is too narrow in such crystals, and leave out excitons, which lower a real edge and so take back much of that error, or reverse it. In our two tests, that gap lay 0.3 and 0.4 eV above the measured edge of absorption.", "Coordinates of k are in the reciprocal axes of the conventional cell."], "caution": "The crystal's structure or ground state is in some doubt; see the notes after the results.", "structure": {"cell": {"a": 9.59, "b": 4.321, "c": 16.836, "beta": 116.37}, "sites": [["C", "4e", 0.023, 0.2075, 0.0713], ["C", "4e", 0.0457, 0.0897, 0.641], ["C", "4e", 0.0934, 0.4942, 0.8546], ["C", "4e", 0.1248, 0.6078, 0.4884], ["C", "4e", 0.1471, 0.095, 0.0579], ["C", "4e", 0.2042, 0.0096, 0.6966], ["C", "4e", 0.2412, 0.5958, 0.9143], ["C", "4e", 0.2591, 0.6982, 0.4836], ["C", "4e", 0.3002, 0.1731, 0.1116], ["C", "4e", 0.3281, 0.1232, 0.6829], ["H", "4e", 0.0853, 0.1658, 0.303], ["H", "4e", 0.2303, 0.648, 0.2517], ["H", "4e", 0.3412, 0.511, 0.9069], ["H", "4e", 0.4453, 0.0506, 0.7272], ["S", "4e", 0.4196, 0.5168, 0.5712]], "relaxed_in": "r²SCAN+rVV10", "starting_structure": "a measured one from the Crystallography Open Database"}, "values": {"refractive_index_at_long_wavelengths": 2.23, "electronic_permittivity": 4.99, "refractive_index_at_589_nm": 2.58, "refractive_index_at_589_nm_by_polarisation": {"along b": 2.39, "at 7° from c": 2.57, "nearly perpendicular to the bc plane": 2.77}, "birefringence_at_long_wavelengths": 0.454, "birefringence_at_589_nm": 0.385, "abbe_number": null, "onset_of_direct_absorption_at_1_per_μm_eV": 2.44, "onset_above_band_gap_eV": 0.0, "onset_of_direct_absorption_at_10_per_μm_eV": 2.44, "direct_absorption_at_589_nm_per_μm": 0, "efficiency_of_an_ideal_solar_cell_0.5_μm_thick_by_direct_absorption_percent": 13.7}, "ground_state": {"method": "r²SCAN+rVV10", "program": "dft", "energy_above_hull_meV_per_atom": 160, "magnetic_order": "none"}, "notes_on_the_results": {"notes": ["Every transition is moved up by 0.44 eV, which makes the least direct gap 2.44 eV, as in HSE06. That is also its band gap.", "The transition across r²SCAN+rVV10's least direct gap, at the zone-boundary point k = (0.5, 0.5, −0.5), is allowed: its Kane energy 2|p|²/m is 1.17 eV, as a mean over polarisations. Several states lie at each end, and the Kane energy is summed over those at one end.", "Some polarisation reaches 1 per μm at 2.44 eV, and at 3.16 eV all of them do, a spread of 0.72 eV. The first polarisation lies along b and the last nearly perpendicular to the bc plane, 90° apart.", "Up to 9 eV, the mean ε₂, smoothed by 0.1 eV, has peaks of 3.8 at 2.5 eV, 8.6 at 3.3 eV, 6.3 at 4.1 eV and 7.2 at 5.8 eV.", "The mean index doesn't rise from 656 nm to 486, where it is 2.47 and 2.45, so it has no Abbe number.", "Sunlight (AM1.5G) offers 7.0 mA/cm² above the band gap of 2.44 eV, of which a film 500 nm thick on a mirror, with no reflection at its front, absorbs 7.0. With only the radiative loss of a perfect absorber with that gap, a film's efficiency would be 13.7%.", "The remaining notes are on the crystal's structure and ground state.", "In our tests on crystals of molecules, so narrow a gap in r²SCAN+rVV10 was typically 25 to 40% narrower than HSE06's, which may itself be too narrow."]}, "run_times": {"this_property": ["HSE06 single point with band energies (60 atoms, 18 k-points, bands at 6 k-points): 50 s on 32 vCPUs (Intel Xeon).", "r²SCAN+rVV10 single point with independent-particle optics (60 atoms, 30 k-points, 249 bands, k·p interpolation between the k-points): 97 s on 16 vCPUs (Intel Xeon).", "r²SCAN+rVV10 single point with independent-particle optics (60 atoms, 30 k-points, 1 k-point for the optics, 79 empty bands): 34 s on 16 vCPUs (Intel Xeon).", "Together these used 62 vCPU-minutes."]}}